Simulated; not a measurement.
{"formula": "Ti2AuZn", "space_group": "Pmmm", "property": "electric field gradients and quadrupole couplings", "method": {"name": "r²SCAN", "program": "dft", "known_error": "These runs use the DFT code's usual PAW data, as the ground state did."}, "notes": ["The gradients are for atoms at rest. Vzz is the tensor's principal value of largest size. A coupling is the size of eQVzz/h, for the isotope's tabulated quadrupole moment Q (Stone, IAEA, INDC(NDS)-0833, 2021).", "Spin–orbit coupling is left out, which can move the gradients at and beside Au. In our tests it moved some heavy elements' by next to nothing, and Bi's in Bi₂Se₃ by over half.", "The gradients are those of the magnetic state, whose order, uneven filling of the orbitals or slight distortion can give a site a gradient or an asymmetry that the structure's symmetry forbids. Where it makes a site's atoms differ, the largest is given. An NQR line leaves out the hyperfine field of that order, which would split it.", "The remaining notes are on the crystal's structure and ground state.", "r²SCAN can give a metal moments that are too large, or that the real one lacks, and can choose the wrong order."], "caution": "Some of these results are doubtful; see the notes after them.", "values": {"sites": {"Ti": {"Vzz_1e21_V_per_m2": 2.2, "asymmetry": 0.09, "isotope": "49Ti", "quadrupole_coupling_size_MHz": 13.1, "highest_NQR_line_MHz": 2.82}, "Au": {"Vzz_1e21_V_per_m2": -17.0, "asymmetry": 0.37, "Vzz_axis": "along b", "isotope": "197Au", "quadrupole_coupling_size_MHz": 225, "highest_NQR_line_MHz": 115}, "Zn": {"Vzz_1e21_V_per_m2": -4.8, "asymmetry": 0.12, "isotope": "67Zn", "quadrupole_coupling_size_MHz": 14.2, "highest_NQR_line_MHz": 4.24}}}, "structure": {"cell": {"a": 2.887, "b": 3.923, "c": 5.702}, "sites": [["Ti", "2q", 0, 0, 0.2577], ["Au", "1f", 0.5, 0.5, 0], ["Zn", "1h", 0.5, 0.5, 0.5]], "relaxed_in": "r²SCAN", "starting_structure": "a calculated one from the Alexandria database"}, "ground_state": {"method": "r²SCAN", "program": "dft", "energy_above_hull_meV_per_atom": 27, "magnetic_order": "antiferromagnetic"}, "notes_on_the_results": {"notes": ["By Löwdin's projections in the DFT code, Au's d orbitals hold 9.57 electrons, and dxy + dx²−y² − (dxz + dyz)/2 − dz² is +0.03, with z along the axis of Vzz. These counts move charge from anions to cations, so they compare only between sites with like neighbours, and to about 0.03 electron. A positive imbalance makes Vzz more positive, but uneven p orbitals, which aren't counted, often outweigh it.", "The gradient at Au is less sure than the known error says. Those of linear gold(I) were 11 to 38% too small, and those of square-planar gold(III) up to 1.9 mm/s off, most of all where the measured one is near zero.", "At Ti and Zn, a coarser mesh of k-points may change the gradient by up to a quarter, or by 0.04 × 10²¹ V/m² where it is small.", "The remaining notes are on the crystal's structure and ground state.", "The crystal's relaxation began in space group P4/mmm with 4 atoms in the primitive cell, and didn't keep that symmetry.", "The pattern of the opposed spins is in doubt, since the order that was lowest in rougher runs seems to lack a change of structure by which the ground state gained."]}, "run_times": {"this_property": ["r²SCAN single point with electric field gradients (8 atoms, 3,168 k-points, spin-polarised): 72 s on 16 vCPUs (Intel Xeon).", "r²SCAN single point with electric field gradients on a coarser k-mesh as a check (8 atoms, 1,440 k-points, spin-polarised): 73 s on 16 vCPUs (Intel Xeon).", "r²SCAN single point (8 atoms, 1,728 k-points, spin-polarised): 30 s on 16 vCPUs (AMD EPYC).", "Together these used 47 vCPU-minutes."]}}